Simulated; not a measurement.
{"formula": "C14H16N8O4Pt", "space_group": "P-1", "property": "band gap", "method": {"name": "HSE06, without phonons or spin–orbit coupling, but for the values that name the coupling", "program": "dft", "known_error": ""}, "notes": ["If this gap lies between the filled and the empty d levels of Pt, excitations within that shell can absorb light far below it.", "The change that spin–orbit coupling makes to the gap is from HSE06 made self-consistent with it.", "Coordinates of k are in the reciprocal axes of the conventional cell.", "The remaining notes are on the crystal's structure and ground state.", "r²SCAN makes azides too stable beside N₂. So an azide can seem stable though the real one would release energy by giving off N₂."], "values": {"band_gap_eV": 3.38, "gap_type": "direct", "valence_top_at": "zone-boundary point k = (0.5, 0, 0)", "conduction_bottom_at": "zone-boundary point k = (0.5, 0, 0)", "least_direct_gap_eV": 3.38, "band_gap_with_spin_orbit_eV": 3.42, "least_direct_gap_with_spin_orbit_eV": 3.42}, "structure": {"cell": {"a": 6.967, "b": 7.983, "c": 8.517, "alpha": 91.41, "beta": 112.32, "gamma": 101.31}, "sites": [["Pt", "1a", 0, 0, 0], ["C", "2i", 0.0172, 0.7001, 0.1918], ["C", "2i", 0.0507, 0.4337, 0.7281], ["C", "2i", 0.2587, 0.4664, 0.7397], ["C", "2i", 0.3183, 0.2161, 0.3102], ["C", "2i", 0.3179, 0.2356, 0.912], ["C", "2i", 0.3948, 0.367, 0.8348], ["C", "2i", 0.475, 0.2191, 0.4907], ["O", "2i", 0.2419, 0.0587, 0.232], ["O", "2i", 0.2709, 0.346, 0.2477], ["N", "2i", 0.1144, 0.2025, 0.896], ["N", "2i", 0.1349, 0.8426, 0.6447], ["N", "2i", 0.1549, 0.8543, 0.7849], ["N", "2i", 0.1852, 0.8616, 0.9348], ["H", "2i", 0.0597, 0.4893, 0.3399], ["H", "2i", 0.1772, 0.7327, 0.1964], ["H", "2i", 0.3159, 0.5694, 0.6772], ["H", "2i", 0.3956, 0.1422, 0.5621], ["H", "2i", 0.4166, 0.1537, 0.9869], ["H", "2i", 0.3953, 0.8387, 0.5085], ["H", "2i", 0.4401, 0.6074, 0.149], ["H", "2i", 0.4633, 0.6488, 0.4492]], "relaxed_in": "r²SCAN+rVV10", "starting_structure": "a measured one from the Crystallography Open Database"}, "ground_state": {"method": "r²SCAN+rVV10", "program": "dft", "energy_above_hull_meV_per_atom": 305, "band_gap_eV": 2.39, "band_gap_with_spin_orbit_eV": 2.41, "magnetic_order": "none"}, "run_times": {"this_property": ["HSE06 single point with band energies (43 atoms, 24 k-points, bands at 4 k-points): 39 s on 32 vCPUs (Intel Xeon).", "HSE06 single point with band energies (43 atoms, 12 k-points, bands at 1 k-point): 11 s on 16 vCPUs (AMD EPYC).", "HSE06+SOC single point with band energies (43 atoms, 12 k-points, bands at 1 k-point): 1.7 min on 32 vCPUs (Intel Xeon).", "Together these used 77 vCPU-minutes."]}}